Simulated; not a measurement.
{"formula": "Sr2SmCu2GaO7", "space_group": "Ima2", "property": "magnetic ground state among collinear orders", "method": {"name": "r²SCAN", "program": "our DFT code", "known_error": "On insulators without a U in our tests, it told rightly whether a magnet has a net moment or is an antiferromagnet in 124 of 135, missed measured ordered moments by 0.4 μB on average, and gave an order to 9 of 22 that really have none. Its competing phases and elements may have used one too. Put on one zero, their energies agreed within 0.13 meV per atom in nine of ten, but about one magnetic run in fifty ended in another state."}, "notes": ["The moments are spins alone, and a site's is that within a sphere whose radius is about 0.4 of its atom's shortest bond.", "Sm is calculated as trivalent, with its 4f electrons held in the core, so their moment and levels are left out. Its PAW file is pslibrary's, regenerated with an added f projector that was set by agreement with VASP.", "Sm's empty 4f level may really lie below the conduction band, and narrow the gap."], "caution": "Some of these results are doubtful; see the notes after them.", "values": {"magnetic_order_without_4f_moments": "antiferromagnetic", "kind_of_order_is_decided_in_this_method": true, "net_moment_without_4f_moments_μB_per_formula_unit": 0.0, "site_moments_without_4f_moments_μB": {"Cu": [0.51, -0.51]}, "list_of_orders": [{"order": "spins opposed in all of the Cu–Cu pairs at 3.39 Å, all at 3.85 Å, none at 5.13 Å and all at 8.12 Å", "energy_meV_per_magnetic_atom": -64}, {"order": "the ground state's order (spins opposed in all of the Cu–Cu pairs at 3.39 Å, all at 3.85 Å, none at 5.13 Å and none at 8.12 Å)", "energy_meV_per_magnetic_atom": -64}, {"order": "spins opposed in none of the Cu–Cu pairs at 3.39 Å, all at 3.85 Å, all at 5.13 Å and all at 8.12 Å", "energy_meV_per_magnetic_atom": -58}, {"order": "spins opposed in none of the Cu–Cu pairs at 3.39 Å, all at 3.85 Å, all at 5.13 Å and none at 8.12 Å", "energy_meV_per_magnetic_atom": -58}, {"order": "parallel spins (0.2 μB on Cu)", "energy_meV_per_magnetic_atom": 0}]}, "structure": {"cell": {"a": 22.964, "b": 5.505, "c": 5.402}, "sites": [["Sr", "8c", 0.1517, 0.0165, 0], ["Sm", "4a", 0, 0, 0.003], ["Cu", "8c", 0.0737, 0.5009, 0.0033], ["Ga", "4b", 0.25, 0.5702, 0.9622], ["O", "4b", 0.25, 0.6208, 0.6146], ["O", "8c", 0.0644, 0.248, 0.2516], ["O", "8c", 0.0668, 0.7508, 0.7543], ["O", "8c", 0.1767, 0.0442, 0.5261]], "relaxed_in": "r²SCAN", "starting_structure": "a calculated one from the Materials Project"}, "ground_state": {"method": "r²SCAN", "program": "our DFT code", "energy_above_hull_meV_per_atom": 0}, "notes_on_the_results": {"notes": ["By their coarse meshes of k-points, the list's energies can be several meV off.", "Spins are opposed in all of the Cu–Cu pairs at 3.38 Å and in all at 3.86 Å. The pairs that O bridges at over 140° are Cu–O–Cu at 3.86 Å (167 to 171°), all opposed.", "This is the lowest state found from 13 collinear starts. The list's distances and energies, per Cu, are from rougher runs with fewer k-points, on the structure relaxed from parallel spins. With the two compared states relaxed and with the full k-points, this state lies 68 meV per Cu below the state without moments. The list leaves out further states, from −33 up. In the list, the state at 0 is a metal.", "Without a U, the gap in r²SCAN of a compound with moments on an open d shell can be several times too narrow."]}}